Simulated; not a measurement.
{"formula": "Cu3Zn3(AsO4)4", "space_group": "P2_1/c", "property": "refractive index and optical absorption", "method": {"name": "r²SCAN by independent particles, moved to HSE06's gap, without excitons, local fields, phonons or spin–orbit coupling", "program": "dft", "known_error": "We have no test on magnets, and in our tests on 54 other crystals with direct gaps over 1.2 eV, it missed the refractive index measured below the gap by 3% on average."}, "notes": ["The onsets share the error of HSE06's gap. In our tests on nine magnetic oxides of copper, HSE06's gap was always wider than the measured one, by 1.4 eV on average.", "The remaining notes are on the crystal's structure and ground state.", "r²SCAN can choose the wrong magnetic order, or give one to a crystal that really has none."], "caution": "Some of these results are doubtful; see the notes after them.", "values": {"refractive_index_at_long_wavelengths": 1.83, "electronic_permittivity": 3.35, "refractive_index_at_589_nm": 1.87, "refractive_index_at_589_nm_by_polarisation": {"nearly perpendicular to the bc plane": 1.8, "along b": 1.87, "at 9° from c": 1.92}, "birefringence_at_long_wavelengths": 0.099, "birefringence_at_589_nm": 0.113, "abbe_number": 31, "onset_of_direct_absorption_at_1_per_μm_eV": 3.92, "onset_above_band_gap_eV": 0.03, "onset_of_direct_absorption_at_10_per_μm_eV": 4.16, "direct_absorption_at_589_nm_per_μm": 0, "efficiency_of_an_ideal_solar_cell_0.5_μm_thick_by_direct_absorption_percent": 0.1}, "structure": {"cell": {"a": 8.529, "b": 5.085, "c": 15.413, "beta": 111.08}, "sites": [["Cu", "2a", 0, 0, 0], ["Cu", "4e", 0.2918, 0.0053, 0.6222], ["Zn", "2d", 0.5, 0, 0.5], ["Zn", "4e", 0.199, 0.5487, 0.7158], ["As", "4e", 0.085, 0.4947, 0.8979], ["As", "4e", 0.4642, 0.5111, 0.3511], ["O", "4e", 0.0046, 0.7002, 0.3957], ["O", "4e", 0.0712, 0.7134, 0.0912], ["O", "4e", 0.1067, 0.0973, 0.3001], ["O", "4e", 0.2545, 0.0778, 0.4934], ["O", "4e", 0.3119, 0.591, 0.2455], ["O", "4e", 0.3467, 0.1129, 0.1543], ["O", "4e", 0.4057, 0.6802, 0.426], ["O", "4e", 0.4811, 0.1835, 0.3689]], "relaxed_in": "r²SCAN", "starting_structure": "a calculated one from the Materials Project"}, "ground_state": {"method": "r²SCAN", "program": "dft", "energy_above_hull_meV_per_atom": 27, "magnetic_order": "antiferromagnetic"}, "notes_on_the_results": {"notes": ["Every transition is moved up by 2.42 eV, which makes the least direct gap 3.92 eV, as in HSE06. The band gap in HSE06 is 3.89 eV, and without phonons nothing is absorbed between the two.", "The transition across r²SCAN's least direct gap is weak: its Kane energy 2|p|²/m is 0.01 eV, as a mean over polarisations. Several states lie at each end, and the Kane energy is summed over those at one end. No transition at that point up to 3.0 eV higher has a mean Kane energy of 1 eV.", "The polarisations' onsets lie close together: their spread, from where one reaches 1 per μm to where all do, is 0.05 eV.", "Up to 11 eV, the mean ε₂, smoothed by 0.1 eV, has peaks of 0.88 at 4.2 eV, 1.2 at 4.9 eV and 1.3 at 5.6 eV.", "The shift exceeds the gap that it corrects, so the strength of the absorption near the edge is uncertain. Where that absorption is strong, the index is uncertain too, even at long wavelengths. In a magnet one shift for all transitions is crude, and those within an ion's own shell, which colour many such crystals, are missing. Local fields, which are strong in a molecule or a molecular ion, would lower the index most along its bonds, and can halve the birefringence.", "The remaining notes are on the crystal's structure and ground state.", "Without a U, the gap in r²SCAN of a compound with moments on an open d shell can be several times too narrow."]}, "run_times": {"this_property": ["HSE06 single point with band energies (104 atoms, 4 k-points, bands at 1 k-point, spin-polarised): 93 s on 32 vCPUs (AMD EPYC).", "r²SCAN single point with independent-particle optics (104 atoms, 32 k-points, 778 bands, k·p interpolation between the k-points, spin-polarised): 30 min on 16 vCPUs (Intel Xeon).", "r²SCAN single point with independent-particle optics (104 atoms, 32 k-points, 1 k-point for the optics, 127 empty bands, spin-polarised): 18 min on 16 vCPUs (AMD EPYC).", "Together these used 14 vCPU-hours."]}}